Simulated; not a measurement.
{"subject": "Segregation of S in place of Co to the coincidence interface of Si-terminated CoSi2(111) with N-terminated WC-type TaN(0001)", "series": ["Guests in place of Co at the coincidence interface of Si-terminated CoSi2(111) with N-terminated WC-type TaN(0001), in which the guest changes", "S in place of Co at the interfaces of CoSi2 (fluorite), in which the other material or the faces that meet changes"], "method": "Plane-wave PAW r²SCAN, at a cutoff of 510 eV, with no spin–orbit coupling, zero-point energy or entropy. The periodic cell has 189 sites and one guest for every 0.86 nm² of the interface, 9.9 Å from its images. Its size is fixed, and its second interface, whose atoms are held, is 15.2 Å away across the CoSi2. The learned potential PET-MAD proposed forms at the interface from 51 starts. r²SCAN relaxed 7 of those forms, mostly the likeliest to be lowest. The perfect crystal, in a cell of 96 sites, was searched likewise. Throughout, the perfect crystal included, the guest replaces one Co atom. It may prefer another sort of site, which isn't compared here. A guest beside a vacancy wasn't tried, and a large one may lie lower there. Nor was it tried on the sites of the TaN or inside that, where it may lie lower. Relaxations ran to 0.015 eV/Å, looser than the program's default, on 4 k-points with a Gaussian smearing of 0.25 eV. Each energy is a single point on 28 k-points, at a smearing of 0.15 eV, with a search for lower electronic states, extrapolated to no smearing. In those the program solves a few k-points and interpolates to the rest, which isn't its default, and the search's trials take a coarser mesh. The other cells' meshes are about as dense. The other methods are such single points on r²SCAN's lowest structures, scaled to their own volume of CoSi2: PBEsol (480 eV, lengths × 0.9993) and RPBE (480 eV, lengths × 1.0144). Neighbours are an element's atoms up to 1.25 times as far as its nearest. A segregation energy is a form's energy less that of the guest's lowest form in the perfect crystal, so a negative one means that the interface binds it. The perfect crystal's lowest form was also relaxed in r²SCAN in a cell of 324 sites. That changes its lowest energy by -0.10 eV in r²SCAN, and the segregation energies count from there. PBEsol and RPBE take r²SCAN's change. Whether the guest would dissolve or precipitate isn't tested.", "known_errors": "In our tests on 6 cases at interfaces, twice the area moved the lowest segregation energy by 0.04 eV on average (8% of the mean size, and at most 0.11 eV), and the change in the work of separation by 0.07 eV on average (8% of the mean size, and at most 0.18 eV). Harder searches on other potentials found a form over 0.05 eV lower, in the bulk or at the interface, in none of 20 random cases, and on the faces in 4 of 20. None of those tests had a compound wire or SiO2. ", "lab_check": "Too few measurements could be compared to pass or fail our segregation energies at interfaces. Against the only one, a loosely measured enthalpy at Al's interface with Al₂O₃, r²SCAN bound the guest too weakly, by 57% of the measured size.", "clean_interface": {"method": "r²SCAN", "surface_cells_of_wire_and_partner": [7, 12], "angle_between_their_shortest_lattice_vectors_deg": 10.9, "wire_strain_percent": 0, "partner_principal_strains_percent": [-2.2, -2.2], "wire_thickness_A": 15.2, "partner_thickness_A": 9.9, "wire_atoms_in_a_full_layer": 21, "wire_atoms_added_at_the_interface": 0, "wires_outer_layers": [{"atoms": 21, "spacing_from_the_partners_first_layer_A": 2.14}], "pairs_across_the_interface": {"Co-N": {"shortest_A": 2.03, "within_2.36_A": {"pairs_per_nm2": 7.0, "mean_A": 2.12}}, "Co-Ta": {"shortest_A": 3.08, "within_3.55_A": {"pairs_per_nm2": 3.5, "mean_A": 3.29}}, "Si-N": {"shortest_A": 1.7, "within_2.18_A": {"pairs_per_nm2": 14.0, "mean_A": 1.8}}, "Si-Ta": {"shortest_A": 2.53, "within_3.37_A": {"pairs_per_nm2": 12.8, "mean_A": 3.0}}}, "a_layer_of_the_wire": "It has 3 planes, over which its values are means. The outermost plane is 1.38 Å from the partner's first layer.", "work_of_parting_one_layer_within_the_wire_J_m2": 3.07, "found_by": "learned potentials' searches over translations and the number of the wire's formula units, with the lowest forms relaxed in r²SCAN. The orientation and termination were chosen, and the interface was kept sharp."}, "in_the_perfect_crystal": [{"form": "in place of Co", "r²SCAN": {"site_without_the_guest": {"neighbours": "8 Si at a mean 2.30 Å", "Voronoi_volume_A3": 10.6}, "guest_to_neighbours_A": {"Si": [2.51, 2.51, 2.51, 2.51, 2.51, 2.51, 2.51, 2.51]}, "guest_Voronoi_volume_A3": 13.7, "largest_move_of_the_host_A": 0.21, "guest_Bader_charge_e": -1.42}}], "at_the_interface": [{"form": "in place of Co, 1.7 Å from the plane", "such_places_per_nm2": 1.17, "r²SCAN": {"site_without_the_guest": {"neighbours": "2 N at a mean 2.17 Å and 6 Si at a mean 2.40 Å", "Voronoi_volume_A3": 10.7}, "guest_off_that_site_A": 0.69, "guest_to_neighbours_A": {"Si": [2.31, 2.38, 2.39, 2.43, 2.51, 2.78], "N": [2.74, 2.94, 3.37]}, "guest_Voronoi_volume_A3": 14.0, "largest_move_of_the_host_A": 0.79, "guest_Bader_charge_e": -1.41, "segregation_energy_eV": -1.04}}, {"form": "in place of Co, 1.9 Å from the plane", "such_places_per_nm2": 1.17, "r²SCAN": {"site_without_the_guest": {"neighbours": "7 Si at a mean 2.28 Å and 4 Co at a mean 3.48 Å", "Voronoi_volume_A3": 11.5}, "guest_off_that_site_A": 0.41, "guest_to_neighbours_A": {"Si": [2.31, 2.4, 2.41, 2.41, 2.54, 2.76], "N": [2.75, 2.95, 3.34]}, "guest_Voronoi_volume_A3": 14.0, "largest_move_of_the_host_A": 1.16, "guest_Bader_charge_e": -1.4, "segregation_energy_eV": -0.97}}, {"form": "in place of Co, 1.7 Å from the plane", "such_places_per_nm2": 1.17, "r²SCAN": {"site_without_the_guest": {"neighbours": "2 N at a mean 2.29 Å and 7 Si at a mean 2.40 Å", "Voronoi_volume_A3": 10.8}, "guest_off_that_site_A": 0.6, "guest_to_neighbours_A": {"Si": [2.32, 2.34, 2.36, 2.42, 2.64, 2.74, 2.83], "N": [2.75, 3.0, 3.18]}, "guest_Voronoi_volume_A3": 13.8, "largest_move_of_the_host_A": 0.42, "guest_Bader_charge_e": -1.43, "segregation_energy_eV": -0.85}}, {"form": "in place of Co, 1.5 Å from the plane", "such_places_per_nm2": 1.17, "r²SCAN": {"site_without_the_guest": {"neighbours": "1 N at a mean 2.19 Å and 7 Si at a mean 2.32 Å", "Voronoi_volume_A3": 10.8}, "guest_off_that_site_A": 0.48, "guest_to_neighbours_A": {"Si": [2.26, 2.3, 2.43, 2.43, 2.7], "N": [2.75, 3.15, 3.16]}, "guest_Voronoi_volume_A3": 14.8, "largest_move_of_the_host_A": 1.14, "guest_Bader_charge_e": -1.4, "segregation_energy_eV": -0.43}}, {"form": "in place of Co, 1.8 Å from the plane (the roomiest site)", "such_places_per_nm2": 1.17, "r²SCAN": {"site_without_the_guest": {"neighbours": "7 Si at a mean 2.28 Å", "Voronoi_volume_A3": 11.6}, "guest_off_that_site_A": 0.66, "guest_to_neighbours_A": {"Si": [2.24, 2.26, 2.28, 2.39, 2.69], "N": [2.83, 3.05, 3.26]}, "guest_Voronoi_volume_A3": 13.9, "largest_move_of_the_host_A": 1.16, "guest_Bader_charge_e": -1.56, "segregation_energy_eV": -0.42}}, {"form": "in place of Co, 1.8 Å from the plane", "such_places_per_nm2": 1.17, "r²SCAN": {"site_without_the_guest": {"neighbours": "1 N at a mean 2.04 Å and 7 Si at a mean 2.34 Å", "Voronoi_volume_A3": 10.6}, "guest_off_that_site_A": 0.78, "guest_to_neighbours_A": {"Si": [2.3, 2.32, 2.35, 2.35, 2.58, 2.61], "N": [2.7, 3.1, 3.24]}, "guest_Voronoi_volume_A3": 14.0, "largest_move_of_the_host_A": 0.62, "guest_Bader_charge_e": -1.53, "segregation_energy_eV": -0.24}}, {"form": "in place of Co, 1.7 Å from the plane (the tightest site)", "such_places_per_nm2": 1.17, "r²SCAN": {"site_without_the_guest": {"neighbours": "1 N at a mean 2.03 Å and 7 Si at a mean 2.30 Å", "Voronoi_volume_A3": 10.2}, "guest_off_that_site_A": 0.61, "guest_to_neighbours_A": {"Si": [2.25, 2.29, 2.34, 2.51, 2.52], "N": [2.62, 3.15, 3.27]}, "guest_Voronoi_volume_A3": 14.0, "largest_move_of_the_host_A": 1.17, "guest_Bader_charge_e": -1.46, "segregation_energy_eV": -0.2}}], "lowest_form": {"segregation_energy_eV": {"r²SCAN": -1.04, "PBEsol": -0.96, "RPBE": -0.9}, "agreement": "The methods agree on the sign. In r²SCAN, PBEsol and RPBE the interface binds the guest. They span 0.14 eV, or 13% of the largest."}, "cohesion": {"method": "The cell is parted between its two materials by 13 Å of vacuum, with a dipole correction, and relaxed. The change in the work of separation is the guest's energy on the faces less that in its lowest form at the interface (Rice and Wang's measure), so a positive one strengthens it and a negative one embrittles it. This is ideal brittle parting, with no plasticity, and it matters only as far as the guest gathers there. r²SCAN relaxed 1 of the potential's forms on the faces. The two materials stay joined at the cell's second interface.", "lab_check": "This sort missed its lab check, of the sign of a guest's effect on adhesion. With the guest in the lowest form that counted on either face, r²SCAN (in some cases r²SCAN+rVV10) had the right sign in 12 of 13 cases where it lowers a measured adhesion, and in 6 of 11 where it raises one (3 of 11 before we found values on oxides' faces unsound, and stopped counting them). With the guest kept on the wire's face those were 9 of 13 and 9 of 11. Most of the measurements are loose, and a bare face can be far more reactive than a real one.", "doubts": ["Some of these results are doubtful; see the notes after them."], "with_the_guest_on_the_face_of_the_wire": {"form": "1.2 Å beyond the outermost plane of the face of CoSi2, with one Co site left empty 1.8 Å away", "r²SCAN": {"site_without_the_guest": {"neighbours": "7 Si at a mean 2.29 Å"}, "guest_off_that_site_A": 1.81, "guest_to_neighbours_A": {"Si": [2.35, 2.35, 2.35]}, "largest_move_of_the_host_A": 0.12, "guest_Bader_charge_e": -1.19, "change_in_work_function_eV": -0.08, "segregation_energy_eV": -2.23}, "change_in_work_of_separation_eV_per_guest": {"r²SCAN": -1.19, "PBEsol": -1.07, "RPBE": -1.2}, "at_this_coverage": {"r²SCAN": {"J_m2": -0.22, "percent_of_the_clean_work": -7.1}}, "agreement": "The methods agree on the sign. In r²SCAN, PBEsol and RPBE it lowers the work of this parting, which may not be the easiest. They span 0.13 eV, or 11% of the largest."}, "with_the_guest_on_the_face_of_the_other_material": "No form there counted, so there's no value, though that parting may be the easier one.", "notes_on_the_results": {"doubts": ["The clean CoSi2 parts more easily within itself, so this isn't where the joint would break, and its own atoms may also gain by staying on the other face.", "So its faces are metastable, and the value of a guest that disturbs them is unsure by up to about 1.6 eV."]}}, "structure": {"about": "The lowest form at the interface, relaxed in r²SCAN, in Å, from the guest outwards. The interface is normal to z.", "cell": [[9.396, 3.255, 0.0], [-7.517, 6.51, 0.0], [-0.775, 0.227, 25.058]], "atoms": "S 0.00 0.00 0.00; Si 0.01 0.00 -2.31; Si -0.14 -2.28 -0.68; Si -2.05 1.08 -0.60; Si 2.03 1.19 -0.61; Si 2.03 -1.28 0.74; N -0.86 -1.04 2.39; Si 0.09 2.40 1.42; N 1.02 1.24 2.46; Si -2.22 -1.47 1.41; N -1.57 1.83 2.35; N 2.01 -1.52 2.41; Co -1.89 1.08 -2.82; Co 1.88 1.10 -2.85; Co -1.97 3.00 0.52; Co -0.03 -2.16 -2.92; Co 1.83 -3.22 -0.25; Co -3.75 -0.11 0.28; Ta 0.75 -0.45 3.66; Co 3.77 0.00 0.22; Co 1.91 3.27 0.24; Co -1.96 -3.30 0.13; Ta -2.01 0.13 3.69; N -3.51 -0.49 2.27; Si -1.88 3.22 -2.01; Si -0.01 2.18 -3.64; Si -0.06 4.24 -0.47; Si 1.91 -1.07 -3.69; Si -1.92 -1.08 -3.68; Si 1.86 3.28 -2.07; Si 0.05 -4.24 0.77; Si 3.77 -0.01 -2.11; Si -3.79 -0.04 -2.09; Si -1.92 -3.28 -2.14; Si -3.80 -2.18 -0.67; Si 1.87 -3.26 -2.40; N 0.19 -3.78 2.42; Ta -0.13 2.26 3.88; Si 3.88 -2.20 -0.58; Si 3.78 2.16 1.15; N 0.21 3.80 2.52; N 3.92 0.72 2.25; Si -4.04 2.15 0.78; N -2.65 -3.14 2.19; Ta -1.06 -2.66 3.70; Ta 2.65 1.68 3.71; Co -0.04 4.30 -2.79; Ta 1.76 -3.18 3.68; Co 3.79 -2.18 -2.85; Ta 3.63 -0.98 3.63; Co -3.76 -2.18 -2.91; N -0.77 -1.01 5.17; N 1.13 1.14 5.22; Ta -2.91 2.83 3.66; N -4.48 2.25 2.42; Si -1.89 1.12 -5.16; Si 1.87 1.10 -5.18; Si 0.00 -2.14 -5.21; Si 3.75 2.16 -3.66; Si -3.74 2.16 -3.69; Si -0.05 -4.36 -3.67; Ta -3.90 -2.09 3.65; N 2.06 -1.55 5.13; N -1.72 1.72 5.21; Si -5.64 1.00 -0.62; Si 5.60 -1.08 0.99; N 5.01 -2.02 2.33; Ta -4.81 0.61 3.66; N -3.57 -0.46 5.15; Co -0.02 2.20 -5.91; Co -1.88 -1.05 -5.96; Co 1.90 -1.08 -5.96; N 0.19 -3.73 5.17; Co -5.65 1.07 -2.89; N 3.94 0.61 5.14; N 0.20 3.88 5.23; N -2.63 -3.17 5.16; Ta 0.81 -0.48 6.59; Si 0.02 0.04 -6.69; Si 0.00 4.37 -5.15; Si 3.78 -2.15 -5.18; Si -3.76 -2.14 -5.20; N -6.40 -0.02 2.32; Si 5.65 -1.09 -3.67; Ta -2.01 0.08 6.61; Ta -0.13 2.24 6.66; Ta -1.07 -2.64 6.60; N -4.50 2.25 5.15; Ta 2.70 1.69 6.61; Co -0.01 -4.30 -5.96; Co 3.75 2.20 -5.93; Co -3.76 2.21 -5.97; N 4.89 -2.08 5.15; Ta 1.75 -3.19 6.60; Ta 3.63 -1.02 6.57; Ta 6.50 -1.54 3.72; Si 1.86 3.28 -6.66; Si -3.76 0.03 -6.68; Si 3.77 0.02 -6.69; Si -1.88 -3.20 -6.76; Si -1.87 3.30 -6.74; Si 1.88 -3.22 -6.78; Si -5.64 1.12 -5.20; Ta -2.96 2.79 6.61; Ta -3.89 -2.09 6.57; N -0.77 -1.02 8.04; Ta -4.82 0.62 6.60; N 1.14 1.15 8.05; N -6.38 0.06 5.18; Co 5.66 -1.05 -5.96; N -1.70 1.71 8.07; N 2.06 -1.57 8.02; Si -1.83 -1.01 -8.24; Si -0.03 2.24 -8.21; Si 1.89 -1.06 -8.24; Ta -7.62 1.13 3.71; N -3.56 -0.45 8.02; N 0.17 -3.74 8.06; N 0.19 3.85 8.04; N 3.95 0.60 8.01; Co 0.05 0.07 -8.99; N -2.63 -3.18 7.99; Si -0.03 -4.23 -8.24; Si 3.77 2.18 -8.19; Si -3.71 2.27 -8.25; Ta 6.45 -1.55 6.59; Ta 0.81 -0.49 9.46; N -4.52 2.25 8.06; N 4.87 -2.09 8.01; Co 1.84 3.31 -8.93; Co -3.72 0.05 -8.97; Co 3.75 0.05 -8.99; Ta -1.96 0.09 9.54; Ta -0.11 2.20 9.54; Co -1.88 -3.15 -9.10; Co -1.86 3.36 -9.08; Co 1.90 -3.20 -9.17; Ta -1.10 -2.65 9.53; Si -1.83 1.18 -9.75; Si 1.90 1.19 -9.77; Si 5.66 -1.00 -8.25; Ta 2.72 1.64 9.55; Si -0.01 -2.04 -9.87; Ta -7.63 1.15 6.63; Ta 3.59 -1.01 9.49; Ta 1.71 -3.19 9.54; N -6.38 0.05 8.06; Ta -2.94 2.82 9.55; Ta -3.87 -2.08 9.42; Ta -4.82 0.61 9.53; Si -3.78 -2.10 -9.81; Si 3.82 -2.08 -9.87; N -0.69 -1.03 10.87; N 1.15 1.06 10.91; Si -5.65 1.07 -9.41; N 2.05 -1.53 10.89; N -1.70 1.75 10.94; Si 0.10 0.24 -11.23; N -3.52 -0.49 10.76; N 0.11 -3.80 10.80; N -2.72 -3.23 10.70; Ta 6.46 -1.59 9.44; N 0.07 3.84 10.90; N 4.09 0.61 10.86; Si 3.67 0.09 -11.20; Si -3.69 0.14 -11.22; Si 1.95 3.40 -11.19; Si 1.90 -2.81 -11.40; N -4.53 2.25 10.80; Si -1.89 -3.07 -11.38; N 4.86 -1.99 10.81; Si 0.97 -0.56 11.97; Si -1.80 3.48 -11.38; Co -1.75 1.23 -12.02; Ta -7.66 1.10 9.54; Co 1.96 1.26 -12.16; Co -0.08 -1.80 -12.25; Si -0.66 2.63 12.12; N -6.38 0.03 10.79; Si 7.54 -2.06 -9.83; Si -2.89 -0.67 12.34; Si 5.30 -0.50 11.69; Co -5.54 1.45 -11.50; Co 3.78 -1.92 -12.30; Si -0.50 -3.89 12.41; Co 5.39 1.11 -12.12; Si -4.51 2.51 12.49; Si -6.39 -0.34 12.46; Co 7.74 -1.99 -12.11"}, "run_times": ["relaxations with the learned potential PET-MAD, which propose the guest's sites, 3 runs (96 to 189 atoms): 84 to 548 s each on 16 vCPUs (AMD EPYC, Intel Xeon).", "r²SCAN relaxation, 17 runs (96 to 189 atoms): 70 to 1,376 s each on 8 vCPUs (AMD EPYC, Intel Xeon).", "r²SCAN single point, with a search for lower electronic states, in the DFT code, 4 runs (96 atoms): 340 to 477 s each on 8 vCPUs (AMD EPYC).", "PBEsol stresses of the perfect crystal, for its lattice, in the DFT code (3 atoms): 6 s on 16 vCPUs (AMD EPYC).", "PBEsol single point, with a search for lower electronic states, in the DFT code, 2 runs (96 atoms): 275 to 312 s each on 8 vCPUs (AMD EPYC).", "RPBE stresses of the perfect crystal, for its lattice, in the DFT code (3 atoms): 6 s on 16 vCPUs (AMD EPYC).", "RPBE single point, with a search for lower electronic states, in the DFT code, 2 runs (96 atoms): 225 to 302 s each on 8 vCPUs (AMD EPYC).", "r²SCAN single point, with a search for lower electronic states, in the DFT code, 9 runs (189 atoms): 1,151 to 6,341 s each on 16 vCPUs (AMD EPYC, Intel Xeon).", "PBEsol single point, with a search for lower electronic states, in the DFT code, 2 runs (189 atoms): 698 to 917 s each on 16 vCPUs (AMD EPYC, Intel Xeon 6975P-C).", "PBEsol single point, with a search for lower electronic states, in the DFT code, 2 runs (189 atoms): 30 to 63 s each on one H200.", "RPBE single point, with a search for lower electronic states, in the DFT code, 2 runs (189 atoms): 733 to 1,165 s each on 16 vCPUs (AMD EPYC, AMD EPYC 9R45).", "RPBE single point, with a search for lower electronic states, in the DFT code, 2 runs (189 atoms): 41 to 115 s each on one H200.", "r²SCAN relaxation (189 atoms): 17 s on one H200.", "r²SCAN relaxation, 2 runs (189 atoms): 350 to 1,895 s each on 16 vCPUs (AMD EPYC 9755, AMD EPYC 9R45).", "r²SCAN single point, with a search for lower electronic states, in the DFT code (189 atoms): 285 s on one H200.", "r²SCAN relaxation (324 atoms): 15 s on one H100.", "r²SCAN single point, with a search for lower electronic states, in the DFT code, 2 runs (324 atoms): 81 to 87 s each on one H100."]}